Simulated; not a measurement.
{"formula": "La2IrPt3Si4", "space_group": "P-4m2", "property": "electric field gradients and quadrupole couplings", "method": {"name": "r²SCAN", "program": "dft", "known_error": "These runs use's own PAW data, which differ from the ground state's."}, "notes": ["The gradients are for atoms at rest. Vzz is the tensor's principal value of largest size. A coupling is the size of eQVzz/h, for the isotope's tabulated quadrupole moment Q (Stone, IAEA, INDC(NDS)-0833, 2021). A site's number counts its element's sites in the structure's order.", "Spin–orbit coupling is left out, which can move the gradients at and beside Ir and Pt. In our tests it moved some heavy elements' by next to nothing, and Bi's in Bi₂Se₃ by over half."], "structure": {"cell": {"a": 4.231, "c": 10.061}, "sites": [["La", "2g", 0, 0.5, 0.2564], ["Ir", "1a", 0, 0, 0], ["Pt", "1b", 0.5, 0.5, 0], ["Pt", "2g", 0, 0.5, 0.6219], ["Si", "1c", 0.5, 0.5, 0.5], ["Si", "1d", 0, 0, 0.5], ["Si", "2g", 0, 0.5, 0.8702]], "relaxed_in": "r²SCAN", "starting_structure": "a calculated one from the Alexandria database"}, "values": {"sites": {"La": {"Vzz_1e21_V_per_m2": 4.73, "asymmetry": 0.3, "isotope": "139La", "quadrupole_coupling_size_MHz": 23.6, "highest_NQR_line_MHz": 5.0}, "Ir": {"Vzz_1e21_V_per_m2": -17.5, "asymmetry": 0.0, "Vzz_axis": "along c", "isotope": "191Ir", "quadrupole_coupling_size_MHz": 344, "highest_NQR_line_MHz": 172}, "Pt1": {"Vzz_1e21_V_per_m2": -7.3, "asymmetry": 0.0}, "Pt2": {"Vzz_1e21_V_per_m2": 2.61, "asymmetry": 0.37}, "Si1": {"Vzz_1e21_V_per_m2": -3.14, "asymmetry": 0.0}, "Si2": {"Vzz_1e21_V_per_m2": -3.12, "asymmetry": 0.0}, "Si3": {"Vzz_1e21_V_per_m2": 1.04, "asymmetry": 0.11}}}, "ground_state": {"method": "r²SCAN", "program": "dft", "energy_above_hull_meV_per_atom": 21, "magnetic_order": "none"}, "notes_on_the_results": {"notes": ["By Löwdin's projections in the DFT code, Ir's d orbitals hold 8.07 electrons, and dxy + dx²−y² − (dxz + dyz)/2 − dz² is −0.16, with z along the axis of Vzz. These counts move charge from anions to cations, so they compare only between sites with like neighbours, and to about 0.03 electron. A positive imbalance makes Vzz more positive, but uneven p orbitals, which aren't counted, often outweigh it.", "The gradient at Pt1 and Pt2 is what is left of large parts that cancel.", "The gradient at Ir is less sure than the known error says.", "At La, Pt1, Pt2, Si1, Si2 and Si3, a coarser mesh of k-points may change the gradient by up to a quarter, or by 0.04 × 10²¹ V/m² where it is small.", "We haven't compared a gradient at Pt1 and Pt2 with measurement, so the known error doesn't cover it."]}, "run_times": {"this_property": ["r²SCAN single point with electric field gradients (10 atoms, 2,250 k-points): 1.8 min on 4 vCPUs (Intel Xeon).", "r²SCAN single point with electric field gradients on a coarser k-mesh as a check (10 atoms, 1,024 k-points): 74 s on 4 vCPUs (Intel Xeon).", "r²SCAN single point (10 atoms, 486 k-points): 20 s on 4 vCPUs (AMD EPYC).", "Together these used 13 vCPU-minutes."]}}